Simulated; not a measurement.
{"series": "Core levels after adsorption of the compounds MF4 on α-cristobalite SiO₂(101) with 2.4 OSiMe₃ and 2.4 OH per nm²", "what_changes": "the central atom M", "about": "These values are gathered from the members' own records, and the series may have further members that aren't given here. A pair of members is compared in the methods that have both. The methods disagree on it if two put it in opposite orders, each by more than any stated margin, and it's otherwise too close to tell if one is within that margin. Signs are counted likewise. A percentage is null where the mean size is within the margin. Agreement between methods doesn't show that they're right.", "quantities": [{"quantity": "shift of the named atom's line from the free molecule's, in eV", "methods_and_checks": ["Plane-wave PAW DFT in VASP 6.6.1, as the difference of total energies with and without a core hole, corrected on a surface for the hole's periodic images. Each functional takes the same structure, which r²SCAN+rVV10 in our DFT code relaxed, mostly from a learned potential's proposal. Each element's binding energies are tied to one measured line, so the functionals' agreement on their size shows little, and it's their changes between members that test them. The runs have a frozen core, and on our test molecules r²SCAN's 2p shifts of Al, Si, P and S were on average 6 to 7% larger than all-electron PySCF's, by up to 0.6 eV, and some metals' were off by as large a share or more. A small shift whose initial- and final-state parts nearly cancel can be off by a larger one. A member with unlike atoms of an element gives the sort that its note names. Unless the quantity names an element, that atom can be of another element from one member to the next, as the one that binds comes first. Outside metals each face has its own zero, its vacuum level, so a change of binding energy between faces includes that of their potentials, and spectra wouldn't show it as it stands. Members can differ in their site and coverage, and their own records have the known errors."], "members": [{"member": "TiF4", "note": "2p3/2 of Ti in TiF4, bonded to 4 F, and to O of the surface; counted from free TiF4's Ti bonded to 4 F; its own record has a doubt; its sort is unchecked against measurements. Its energy was slow to settle, probably as electrons drifted into a level that the hole pulls down, so every functional's value may include some or all of that transfer.", "r²SCAN": -2.73, "HSE06": -2.44, "PBEsol": -2.76}, {"member": "HfF4", "note": "4f7/2 of Hf in HfF4, bonded to 4 F, and to O of the surface; counted from free HfF4's Hf bonded to 4 F; its sort is unchecked against measurements", "r²SCAN": -2.17, "HSE06": -2.18, "PBEsol": -2.26}], "agreement": {"margin": 0.1, "all methods": {"on_each_member's_sign": {"agree": 2, "disagree": 0}, "on_each_pair's_order": {"agree": 1, "disagree": 0}}, "HSE06 against r²SCAN": {"on_each_member's_sign": {"agree": 2, "disagree": 0}, "on_each_pair's_order": {"agree": 1, "disagree": 0}, "mean_difference": 0.14, "mean_absolute_difference_as_percent_of_the_mean_size": 6.1, "mean_absolute_difference_in_changes_between_members_as_percent_of_their_mean_size": 53.6}, "PBEsol against r²SCAN": {"on_each_member's_sign": {"agree": 2, "disagree": 0}, "on_each_pair's_order": {"agree": 1, "disagree": 0}, "mean_difference": -0.06, "mean_absolute_difference_as_percent_of_the_mean_size": 2.4, "mean_absolute_difference_in_changes_between_members_as_percent_of_their_mean_size": 10.7}}}, {"quantity": "F 1s binding energy from the clean face's vacuum level, in eV", "methods_and_checks": ["Plane-wave PAW DFT in VASP 6.6.1, as the difference of total energies with and without a core hole, corrected on a surface for the hole's periodic images. Each functional takes the same structure, which r²SCAN+rVV10 in our DFT code relaxed, mostly from a learned potential's proposal. Each element's binding energies are tied to one measured line, so the functionals' agreement on their size shows little, and it's their changes between members that test them. The runs have a frozen core, and on our test molecules r²SCAN's 2p shifts of Al, Si, P and S were on average 6 to 7% larger than all-electron PySCF's, by up to 0.6 eV, and some metals' were off by as large a share or more. A small shift whose initial- and final-state parts nearly cancel can be off by a larger one. A member with unlike atoms of an element gives the sort that its note names. Unless the quantity names an element, that atom can be of another element from one member to the next, as the one that binds comes first. Outside metals each face has its own zero, its vacuum level, so a change of binding energy between faces includes that of their potentials, and spectra wouldn't show it as it stands. Members can differ in their site and coverage, and their own records have the known errors."], "members": [{"member": "TiF4", "note": "1s of F in TiF4, bonded to Ti; its sort is unchecked against measurements", "r²SCAN": 690.52, "HSE06": 690.52, "PBEsol": 690.47}, {"member": "HfF4", "note": "1s of F in HfF4, bonded to Hf; its sort is unchecked against measurements", "r²SCAN": 690.17, "HSE06": 690.14, "PBEsol": 690.16}], "agreement": {"margin": 0.1, "all methods": {"on_each_member's_sign": {"agree": 2, "disagree": 0}, "on_each_pair's_order": {"agree": 1, "disagree": 0}}, "HSE06 against r²SCAN": {"on_each_member's_sign": {"agree": 2, "disagree": 0}, "on_each_pair's_order": {"agree": 1, "disagree": 0}, "mean_difference": -0.015, "mean_absolute_difference_as_percent_of_the_mean_size": 0.0, "mean_absolute_difference_in_changes_between_members_as_percent_of_their_mean_size": 8.6}, "PBEsol against r²SCAN": {"on_each_member's_sign": {"agree": 2, "disagree": 0}, "on_each_pair's_order": {"agree": 1, "disagree": 0}, "mean_difference": -0.03, "mean_absolute_difference_as_percent_of_the_mean_size": 0.0, "mean_absolute_difference_in_changes_between_members_as_percent_of_their_mean_size": 11.4}}}, {"quantity": "shift from the substrate's own line, of a surface atom that the species has changed, in eV", "methods_and_checks": ["Plane-wave PAW DFT in VASP 6.6.1, as the difference of total energies with and without a core hole, corrected on a surface for the hole's periodic images. Each functional takes the same structure, which r²SCAN+rVV10 in our DFT code relaxed, mostly from a learned potential's proposal. Each element's binding energies are tied to one measured line, so the functionals' agreement on their size shows little, and it's their changes between members that test them. The runs have a frozen core, and on our test molecules r²SCAN's 2p shifts of Al, Si, P and S were on average 6 to 7% larger than all-electron PySCF's, by up to 0.6 eV, and some metals' were off by as large a share or more. A small shift whose initial- and final-state parts nearly cancel can be off by a larger one. A member with unlike atoms of an element gives the sort that its note names. Unless the quantity names an element, that atom can be of another element from one member to the next, as the one that binds comes first. Outside metals each face has its own zero, its vacuum level, so a change of binding energy between faces includes that of their potentials, and spectra wouldn't show it as it stands. Members can differ in their site and coverage, and their own records have the known errors."], "members": [{"member": "TiF4", "note": "1s of surface O bonded to H and Si, and to Ti of the species; its sort is unchecked against measurements", "r²SCAN": 1.61, "HSE06": 1.66, "PBEsol": 1.51}, {"member": "HfF4", "note": "1s of surface O bonded to H and Si, and to Hf of the species; its sort is unchecked against measurements", "r²SCAN": 1.81, "HSE06": 1.85, "PBEsol": 1.72}], "agreement": {"margin": 0.1, "all methods": {"on_each_member's_sign": {"agree": 2, "disagree": 0}, "on_each_pair's_order": {"agree": 1, "disagree": 0}}, "HSE06 against r²SCAN": {"on_each_member's_sign": {"agree": 2, "disagree": 0}, "on_each_pair's_order": {"agree": 1, "disagree": 0}, "mean_difference": 0.045, "mean_absolute_difference_as_percent_of_the_mean_size": 2.6, "mean_absolute_difference_in_changes_between_members_as_percent_of_their_mean_size": 5.0}, "PBEsol against r²SCAN": {"on_each_member's_sign": {"agree": 2, "disagree": 0}, "on_each_pair's_order": {"agree": 1, "disagree": 0}, "mean_difference": -0.095, "mean_absolute_difference_as_percent_of_the_mean_size": 5.6, "mean_absolute_difference_in_changes_between_members_as_percent_of_their_mean_size": 5.0}}}]}